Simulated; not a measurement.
{"formula": "HfZrPd", "space_group": "I4mm", "property": "relaxed structure and formation energy", "method": {"name": "r²SCAN", "program": "dft", "known_error": "On alloys and other crystals with few anions or none in our tests, it missed measured formation enthalpies by 0.05 eV per atom and volumes by 1.5% on average. Its competing phases and elements may have used any of our builds. Put on one zero, their energies agreed within 0.13 meV per atom in nine of ten, but about one magnetic run in fifty ended in another state."}, "notes": ["A learned potential took the relaxation's first steps, and DFT finished it. No distortion of lower symmetry was looked for, except any that an order of spins or orbitals brings, so the crystal may be unstable against one.", "The values with spin–orbit coupling rest on a further run, with no atom moved. All the others leave it out.", "The hull is built from a list of measured and predicted phases of these elements, in the same method. Most of those were relaxed by a learned potential and then loosely by DFT, which in a few left the potential's cell as it was.", "In our tests the cohesive energies of 22 transition metals missed by 0.4 eV per atom on average, and a compound carries its elements' errors in proportion.", "The states at the Fermi level are averaged over about 0.1 eV.", "The formation energy is relative to hcp Hf, ω-Zr (lower in r²SCAN than its usual form) and fcc Pd (ferromagnetic in r²SCAN, unlike the real metal; the moments lower that metal by about 10 meV per Pd atom).", "Our list of phases has no other structure of this formula, so none was compared."], "values": {"formation_energy_eV_per_atom": -0.505, "energy_above_hull_meV_per_atom": 0, "cohesive_energy_eV_per_atom": 5.89, "band_gap_eV": 0.0, "states_at_fermi_level_per_eV_per_atom": 0.62, "unenhanced_sommerfeld_coefficient_mJ_per_K2_per_mol_of_atoms": 1.46, "density_g_per_cm3": 10.59, "volume_Å3_per_atom": 19.66, "magnetic_order": "none", "formation_energy_with_spin_orbit_eV_per_atom": -0.506, "band_gap_with_spin_orbit_eV": 0.0, "states_at_fermi_level_with_spin_orbit_per_eV_per_atom": 0.62, "dimensions_of_bonding": 3, "is_polar": true, "nearest_neighbours_Å": {"Hf–Pd": 2.84, "Zr–Pd": 2.94}, "neighbours": {"Hf": "4 Pd at 2.84 Å, 5 Zr (4 at 3.08 and 1 at 3.42 Å) and 4 Hf at 3.29 Å", "Zr": "4 Pd at 2.94 Å, 5 Hf (4 at 3.08 and 1 at 3.42 Å) and 4 Zr at 3.29 Å", "Pd": "4 Hf at 2.84 Å, 4 Zr at 2.94 Å and 4 Pd at 3.29 Å"}, "lowest_mixture_of_other_formulas": [{"formula": "Hf3ZrPd2", "space_group": "P4mm", "share_of_atoms": 0.5, "formation_energy_eV_per_atom": -0.509, "structure_is_from": "OQMD"}, {"formula": "HfZr3Pd2", "space_group": "P4mm", "share_of_atoms": 0.5, "formation_energy_eV_per_atom": -0.497, "structure_is_from": "OQMD"}], "energy_above_that_mixture_meV_per_atom": -2}, "structure": {"cell": {"a": 3.295, "c": 10.868}, "sites": [["Hf", "2a", 0, 0, 0], ["Zr", "2a", 0, 0, 0.3145], ["Pd", "2a", 0, 0, 0.6502]], "relaxed_in": "r²SCAN", "before_relaxation": {"source": "a calculated one from the Alexandria database", "space_group": "I4mm", "cell": {"a": 3.315, "c": 10.871}, "sites": [["Hf", "2a", 0, 0, 0], ["Zr", "2a", 0, 0, 0.315], ["Pd", "2a", 0, 0, 0.6493]]}}, "notes_on_the_results": {"notes": ["The relaxed crystal is itself among the listed phases, one from Alexandria.", "No lower state came from starting with parallel or opposed spins."]}, "run_times": {"relaxation_and_ground_state": ["The learned potential PET-MAD, first guess at the structure, which DFT may not use (3 atoms): 13 s on 4 vCPUs (AMD EPYC).", "r²SCAN single point, 3 runs (3 atoms): from 7 s (512 k-points, light settings) to 14 s (512 k-points, spin-polarised, light settings) on 4 vCPUs, summing to 30 s.", "r²SCAN relaxation (3 atoms, 800 k-points, 6 steps): 19 s on 4 vCPUs (Intel Xeon).", "r²SCAN relaxation (3 atoms, 3,888 k-points, 6 steps): 16 s on 16 vCPUs (AMD EPYC).", "r²SCAN single point, 6 runs (light settings): from 7 s (3 atoms, 576 k-points) to 29 s (6 atoms, 288 k-points, spin-polarised) on 4 vCPUs (AMD EPYC), summing to 91 s.", "r²SCAN single point with band energies (3 atoms, 800 k-points, bands at 313 k-points): 17 s on 4 vCPUs (AMD EPYC).", "r²SCAN single point with density of states (3 atoms, 3,087 k-points): 22 s on 4 vCPUs (AMD EPYC).", "r²SCAN+SOC single point with density of states (3 atoms, 3,087 k-points): 22 s on 16 vCPUs (AMD EPYC).", "Together these used 23 vCPU-minutes."]}}